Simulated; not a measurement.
{"fragment": "SiClN(C(CH3)(NCH3))(CH3)", "formula": "SiC4H9N2Cl", "face": "CoSi₂(111)", "about": "Part of a network of reactions for the thermal atomic layer deposition of CoSi2 on itself. The slab was cut from the crystal at rev-vdW-DF2's lattice (a = 5.349 Å), and is 10.7 Å thick, with its lowest 50% of atoms held and Si outermost. In rev-vdW-DF2 it had the lowest surface energy of 18 endings of 9 low-index faces that aren't polar, each in its smallest cell, at chemical potentials midway between those of the film's equilibria with its two neighbouring solids. In rev-vdW-DF2's tests of this slab with Cl, CO and an adatom, a finer k-mesh than the energies' moved an energy of adsorption by up to 0.02 eV (1.6%), a wider cell (where the site was the same) by 0.01 eV (1.2%), and more held layers by 0.09 eV (7.5%), where the percentages are of those energies' mean size.", "method": "Plane-wave PAW DFT. rev-vdW-DF2 made the structures and vibrations, from starts that learned potentials proposed, and r²SCAN+rVV10, optB88-vdW and RPBE are single points on those structures. optB88-vdW is close kin to rev-vdW-DF2, so their agreement shows little, and RPBE has no dispersion, so it binds large fragments too weakly. A star marks what is adsorbed. Each fragment is alone in its cell on a clean face, where a film that grows is crowded and rough. Energies are electronic, with no zero-point energy unless they say so. The slab is Co36Si72, with its lowest 54 atoms held, in a cell of 1.12 nm² by 27.5 Å, with a dipole correction. Its k-mesh is 2×2 shifted for structures and 3×3 shifted for energies, which are extrapolated from a Gaussian smearing of 0.2 eV. Each energy had a search for lower electronic states. rev-vdW-DF2's also tested for a magnet, and the other methods have spin only where it found one. Free molecules and solids were relaxed in rev-vdW-DF2 too, in cells and meshes of their own, and each method has one cutoff for them and the slab. Atoms count as bonded within 1.22 times the sum of their covalent radii plus 0.1 Å, and hollows of different stacking aren't told apart. Wavenumbers are with the slab held still, so by the reduced mass the stretch of a bond to one of its atoms is too low, by up to about half where that atom is much the lighter.", "search": "The learned potential PET-MAD relaxed 112 starts, which were made by docking it at random sites. It then tried 96 changes to the lowest. Another learned potential relaxed 144 more starts. DFT relaxed 3 of the proposed structures.", "known_errors": ["Against 9 binding energies of H, O and small molecules on Ru, Rh and Ir, derived from measurements, the mean absolute error was 0.33 eV (29% of the mean size) in rev-vdW-DF2, 0.49 (43%) in r²SCAN+rVV10, 0.33 (29%) in optB88-vdW and 0.29 (25%) in RPBE. In rev-vdW-DF2, all of them were too strong. RPBE's error is mostly that of NH₃ and two alkanes, which it binds too weakly or not at all. In rev-vdW-DF2, 7 differences between them of over 0.2 eV (0.61 on average) were 25% off, and 100% had the right sign. So rev-vdW-DF2 missed our pass mark (0.2 eV and 25%, with differences under 50% off and 85% right in sign). Trends between faces are barely tested. No measured case had a halogen, a precursor or a large ligand, or was on Mo or a compound.", "A random 75 early fragments were searched again, about three times as hard and from another seed. In rev-vdW-DF2 that found a state over 0.1 eV lower (3% of a mean formation energy) in 6 of them, by at most 0.8 eV. The larger ones among them had had about 50 to 65 starts on PET-MAD, where later ones have 112."], "first_starts_that_became_something_else_on_PET-MAD": {"[CH3][N]1[C]2([CH3])[N]([CH3])[Si]12[Cl]*": 11, "SiN(C(CH3)(NCH3))(CH3)* + Cl*": 7, "Me-amd* + SiCl*": 4, "cyclo[C(CH3)(NCH3)N(CH3)SiCl]*": 2, "others": 3}, "formation_energy_eV": {"reaction": "4 CH4(g) + 2 NH3(g) + SiH4(g) + HCl(g) → SiClN(C(CH3)(NCH3))(CH3)* + 9 H2(g)", "rev-vdW-DF2": 1.33, "r²SCAN+rVV10": 1.59, "optB88-vdW": 1.26, "RPBE": 3.81, "range": "2.55 eV, 128% of their mean size (0.33 eV without RPBE)", "signs": "agree"}, "in_rev-vdW-DF2": {"bonded": "N to 1 Si; Si to 1 Co and 2 Si", "bonds_to_the_slab_Å": {"N5–Si(s)": [1.91], "Si16–Co(s)": [2.18], "Si16–Si(s)": [2.31, 2.88]}, "own_bonds_Å": {"C1–N5": 1.47, "N5–C6": 1.34, "C6–C7": 1.5, "C6–N11": 1.34, "N11–C12": 1.47, "N11–Si16": 1.82, "Si16–Cl17": 2.1}, "bader_charge_e": -0.19, "bader_charges_e": {"C1": 0.31, "N5": -1.36, "C6": 1.03, "C7": 0.01, "N11": -1.42, "C12": 0.32, "Si16": 1.38, "Cl17": -0.75}, "work_function_eV": {"clean": 5.15, "with_it": 3.76}, "d_band_centre_of_the_bonded_atoms_when_clean_eV": -1.26, "largest_move_of_a_slab_atom_Å": 0.25, "poses_and_their_eV_above_it_on_the_structures_mesh": [["N to 1 Si; Si to 1 Co and 2 Si", 0.0], ["N to 1 Co and 1 Si; C to 1 Si; Si to 1 Co and 2 Si", 0.28], ["N to 1 Co and 1 Si; Si to 1 Co and 2 Si", 0.31]], "structure_Å": "C1 0.00 0.00 2.62; H2 -1.03 -0.06 2.26; H3 0.42 0.97 2.29; H4 -0.01 -0.04 3.72; N5 0.73 -1.14 2.07; C6 1.79 -1.59 2.75; C7 2.52 -0.74 3.74; H8 2.23 0.31 3.64; H9 3.60 -0.81 3.55; H10 2.34 -1.07 4.77; N11 2.23 -2.83 2.51; C12 3.42 -3.35 3.21; H13 3.29 -3.30 4.30; H14 4.32 -2.81 2.91; H15 3.56 -4.40 2.92; Si16 1.20 -4.00 1.56; Cl17 0.28 -5.00 3.16; Si(s) 0.53 -1.55 0.21; Co(s) 0.52 -3.75 -0.50; Si(s) 2.57 -5.04 0.02"}, "run_times": ["a search for a fragment's poses with the learned potential PET-MAD (125 atoms): 1,551 s on 16 vCPUs (AMD EPYC).", "relaxations with a learned potential, and not DFT (125 atoms): 32 s on one shared H100.", "rev-vdW-DF2 relaxation of a slab, 4 runs (108 to 125 atoms): 32 to 170 s each on 16 vCPUs (AMD EPYC).", "rev-vdW-DF2 single point on a slab, with a search for lower electronic states, 3 runs (108 to 125 atoms): 19 to 390 s each on 16 vCPUs (AMD EPYC).", "r²SCAN+rVV10 single point on a slab, with a search for lower electronic states, 2 runs (108 to 125 atoms): 115 to 351 s each on 16 vCPUs (AMD EPYC).", "optB88-vdW single point on a slab, with a search for lower electronic states, 2 runs (108 to 125 atoms): 45 to 97 s each on 16 vCPUs (AMD EPYC).", "RPBE single point on a slab, with a search for lower electronic states, 2 runs (108 to 125 atoms): 34 to 67 s each on 16 vCPUs (AMD EPYC).", "rev-vdW-DF2 force constants of an adsorbate by finite differences in the DFT code, 3 runs (125 atoms): 838 to 884 s each on 16 vCPUs (AMD EPYC)."]}